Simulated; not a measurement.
{"material": "amorphous SiO₂/largely crystalline HfO₂ with an oxide layer of 75% Ce and 25% Tc", "family": "dipole layers between amorphous silica and largely crystalline hafnia", "design": {"dopant": "Ce", "codopant": "Tc", "share": 25}, "added_cations_1e14_per_cm2": {"Ce": 5.44, "Tc": 1.81}, "method": "Learned potentials made this structure. NEP89 quenched the two films, and PET-MAD relaxed them, and then, with every mass set to 25 u, melted the middle of the stack at 5000 K, held it at 3200 K for 4.5 ps, cooled it to 1400 K in 9 ps and then to 100 K, and relaxed it. r²SCAN at 500 eV (PAW, Γ point, dipole correction) then relaxed it for up to 12 steps, towards 0.12 eV/Å. Atoms tagged 0 stayed where the potentials put them, and those tagged 2 moved as one body. The undoped stacks' and crystalline oxides' values were calculated beforehand in the DFT code, with the same PAW files. A threshold shift is the vacuum step of a blank, which is the same stack with a layer of HfO₂, less this stack's. In trials with Tc alone, no chain of bonds joined the silica to the hafnia in 8 of 11 cells. The shift of such a cell is that of two separate faces with the oxide between them, and not of a bonded gate stack.", "check_against_measurements": "This method missed its check: for six elements, differences between mean shifts were 0.32 V off, where 0.25 was allowed and predicting no change gives 0.44. That supports a large change's direction, and not its size. The other quantities are unchecked. No measured shift was compared for Ce. No measured shift was compared for Tc.", "limits": "There is no silicon channel, gate metal or fixed charge, and the layer was put at the interface by hand. The potentials have no explicit long-range electrostatics. PET-MAD's energies favour large dipoles more than r²SCAN's do, so it probably exaggerates differences between layers. The slab's free faces can set its gap. The melt's height is fixed by an assumed volume for each oxide, which the added thickness mostly repeats.", "note": "This is one small glass. Its step scatters from glass to glass by 0.6 to 1.2 V, depending on the layer, so only the mean of many is a prediction. A state's shares are as the DFT code divides it among the atoms, and another division would give other shares.", "zero_of_the_shifts": "The blank only adds HfO₂ to HfO₂, which should shift nothing, yet its vacuum step lies 0.26 ± 0.05 V from that of the stack with no layer, for an unknown cause. So the zero of these shifts is unsure by about that much, and those from the blank were mostly more negative than the measured ones.", "threshold_shift_of_all_cells_V": {"mean": -0.52, "standard_error": 0.061, "cells": 114, "mean_from_the_stack_with_no_layer": -0.253}, "r2SCAN": {"vacuum_step_hafnia_less_silica_eV": -0.757, "slab_gap_eV": 1.242, "highest_filled_state_shares": {"O": 0.95, "Si": 0.0, "Hf": 0.05, "Ce": 0.0, "Tc": 0.0}, "lowest_empty_state_shares": {"O": 0.25, "Si": 0.0, "Hf": 0.02, "Ce": 0.49, "Tc": 0.24}, "threshold_shift_V": -0.802, "largest_force_left_eV_per_angstrom": 0.104, "dopants": {"Ce": {"effective_coordination_number": 4.88, "oxygen_bond_angstrom": 2.24, "share_of_its_oxygens_on_Si": 0.34, "share_of_its_oxygens_on_Hf": 0.79}, "Tc": {"effective_coordination_number": 3.82, "oxygen_bond_angstrom": 1.726, "share_of_its_oxygens_on_Si": 0.0, "share_of_its_oxygens_on_Hf": 0.75}}, "Si_O_Si_bridges": 40, "oxygens_on_one_Si": 16, "O_O_bonds": 0}, "structure_from_the_learned_potentials": {"cell_angstrom": [10.5, 10.5, 30.0], "elements": "O O Si O O O O Si Si O O Si O O O Si O O Si Si Si O O Si O O O Si O O Si Si O O O O O Si Si O O O Si Si O O Si O O Si O O O O O O O O O Si O Si Si O O O O Si Si O O Si O Hf O Hf O Hf Hf O O Hf Hf O O O O Hf O O O O O O O Hf O Hf O Hf O Hf O O Hf O O Hf O O O Hf O Hf O O O O O Hf O O O Hf O O O O Hf Hf O Hf Hf Hf O O O Hf O O O O O Hf O O O O O O O O O O Ce Tc O O Ce Ce Tc O O O O O Ce O O Ce Ce", "tags": "011101000101001110010010000011001100010010101110111010100001101011110111112211121121222211222112111112122111222222221111121112121221121222211222111111111111111111111111111", "positions_angstrom": [[2.293, 9.936, 7.25], [5.516, 10.396, 10.665], [5.669, 8.926, 11.37], [2.399, 5.66, 10.563], [10.026, 10.475, 7.456], [8.609, 4.195, 12.951], [7.614, 9.796, 6.147], [3.198, 8.731, 6.656], [0.568, 2.601, 8.724], [9.046, 0.245, 17.54], [9.346, 1.275, 5.359], [8.574, 9.164, 17.519], [1.461, 1.271, 8.731], [9.196, 4.045, 5.49], [3.539, 3.148, 13.497], [6.604, 6.483, 9.864], [8.732, 7.099, 13.12], [6.15, 9.936, 8.302], [1.002, 10.329, 8.15], [7.318, 4.072, 11.933], [3.392, 6.002, 7.532], [3.493, 7.612, 7.809], [6.17, 3.697, 13.011], [0.441, 7.893, 5.856], [5.853, 1.203, 6.341], [0.282, 7.858, 7.498], [1.754, 5.787, 7.599], [6.083, 5.442, 6.798], [8.066, 7.154, 10.26], [2.912, 1.003, 12.029], [0.398, 6.431, 8.308], [9.341, 2.633, 6.28], [6.628, 5.225, 10.921], [3.511, 3.306, 10.847], [2.081, 8.043, 5.584], [0.166, 2.857, 7.182], [4.703, 9.292, 6.174], [2.873, 4.338, 9.779], [6.062, 10.117, 6.686], [10.09, 9.16, 5.275], [1.224, 3.019, 12.29], [6.029, 2.026, 8.802], [2.481, 6.534, 11.899], [9.2, 10.286, 6.05], [0.937, 9.457, 9.512], [1.466, 3.8, 9.236], [0.646, 8.299, 10.544], [9.614, 5.577, 7.712], [7.954, 0.549, 9.981], [2.775, 2.602, 12.151], [9.82, 2.396, 9.704], [6.267, 6.156, 8.241], [3.948, 6.26, 12.412], [4.55, 5.86, 6.331], [2.021, 8.054, 11.435], [10.116, 6.56, 5.344], [7.469, 5.895, 6.025], [5.995, 3.833, 6.802], [8.076, 2.392, 7.259], [6.41, 0.549, 9.468], [4.661, 8.918, 12.63], [9.087, 5.544, 6.136], [8.749, 1.77, 10.742], [3.85, 4.76, 8.502], [9.862, 8.644, 11.462], [1.436, 6.248, 13.174], [5.538, 7.651, 10.338], [8.45, 7.843, 11.71], [6.465, 2.39, 7.284], [7.587, 2.884, 10.892], [0.319, 6.86, 9.837], [1.773, 5.65, 14.673], [3.482, 0.201, 14.832], [7.926, 7.894, 20.746], [4.566, 0.719, 22.716], [8.058, 1.981, 24.295], [3.335, 5.888, 14.977], [0.673, 5.852, 20.535], [2.993, 9.94, 13.15], [6.304, 3.132, 24.724], [2.685, 5.179, 20.881], [4.699, 4.879, 13.607], [9.804, 4.566, 23.192], [9.826, 4.681, 21.121], [4.565, 5.969, 22.71], [9.811, 0.69, 24.669], [1.054, 0.724, 22.711], [4.56, 7.228, 24.292], [6.184, 6.198, 14.032], [8.191, 6.01, 19.437], [9.814, 8.382, 24.722], [8.061, 8.697, 22.908], [4.563, 8.696, 22.903], [6.414, 9.494, 21.076], [2.558, 0.827, 17.369], [4.559, 1.981, 24.295], [5.096, 0.868, 16.587], [4.819, 10.375, 20.272], [0.536, 5.695, 18.429], [3.817, 9.704, 16.814], [5.073, 4.227, 15.648], [1.056, 1.982, 24.294], [1.145, 9.413, 13.613], [1.055, 3.448, 22.902], [1.057, 7.232, 24.288], [2.573, 3.723, 17.091], [6.742, 6.243, 16.514], [0.524, 0.913, 17.4], [6.314, 0.691, 24.666], [4.558, 3.443, 22.9], [2.807, 5.939, 24.654], [9.811, 9.818, 23.195], [8.054, 5.974, 22.711], [2.806, 4.562, 23.19], [8.055, 3.447, 22.904], [1.049, 5.972, 22.708], [2.11, 8.776, 16.315], [3.217, 6.716, 17.846], [7.382, 2.318, 16.037], [0.984, 9.252, 20.433], [6.139, 6.881, 20.464], [2.808, 8.379, 24.72], [2.837, 9.88, 21.027], [6.866, 1.027, 17.446], [0.401, 0.943, 19.783], [6.309, 5.939, 24.668], [9.54, 9.871, 21.115], [6.308, 8.381, 24.725], [1.307, 7.567, 17.648], [6.314, 9.814, 23.198], [8.066, 0.724, 22.713], [4.687, 6.122, 16.598], [0.592, 4.269, 16.986], [6.307, 4.566, 23.194], [4.337, 9.207, 18.763], [9.806, 3.133, 24.722], [2.808, 0.69, 24.662], [8.06, 7.229, 24.296], [2.807, 3.13, 24.72], [4.829, 8.087, 15.915], [9.807, 2.43, 21.679], [1.06, 8.698, 22.898], [9.804, 5.94, 24.664], [2.811, 9.814, 23.195], [9.665, 8.18, 16.809], [0.069, 2.71, 17.988], [5.715, 1.159, 19.152], [7.089, 9.491, 16.856], [1.913, 7.553, 19.856], [8.217, 8.681, 19.015], [6.49, 4.223, 20.866], [7.157, 8.8, 12.066], [9.365, 1.425, 12.192], [8.146, 1.649, 19.659], [3.385, 2.337, 15.866], [9.4, 1.193, 20.68], [0.564, 1.551, 15.476], [0.794, 9.397, 18.487], [6.744, 8.073, 14.764], [10.255, 8.249, 14.468], [6.814, 4.983, 19.375], [8.484, 9.282, 14.612], [7.292, 3.773, 18.276], [9.438, 4.232, 15.769], [10.039, 7.551, 20.81], [0.886, 6.408, 15.813], [3.997, 6.692, 20.179], [1.334, 4.116, 14.863], [5.215, 5.345, 18.606], [10.204, 2.696, 13.76], [7.405, 4.326, 15.416]]}, "structure_after_r2SCAN": {"cell_angstrom": [10.5, 10.5, 30.0], "elements": "O O Si O O O O Si Si O O Si O O O Si O O Si Si Si O O Si O O O Si O O Si Si O O O O O Si Si O O O Si Si O O Si O O Si O O O O O O O O O Si O Si Si O O O O Si Si O O Si O Hf O Hf O Hf Hf O O Hf Hf O O O O Hf O O O O O O O Hf O Hf O Hf O Hf O O Hf O O Hf O O O Hf O Hf O O O O O Hf O O O Hf O O O O Hf Hf O Hf Hf Hf O O O Hf O O O O O Hf O O O O O O O O O O Ce Tc O O Ce Ce Tc O O O O O Ce O O Ce Ce", "tags": "011101000101001110010010000011001100010010101110111010100001101011110111112211121121222211222112111112122111222222221111121112121221121222211222111111111111111111111111111", "positions_angstrom": [[2.293, 9.936, 7.25], [5.472, 10.441, 10.64], [5.636, 8.968, 11.317], [2.364, 5.753, 10.412], [10.026, 10.475, 7.456], [8.565, 4.339, 12.8], [7.614, 9.796, 6.147], [3.198, 8.731, 6.656], [0.568, 2.601, 8.724], [8.932, 0.468, 17.144], [9.346, 1.275, 5.359], [8.446, 9.396, 17.239], [1.461, 1.271, 8.731], [9.196, 4.045, 5.49], [3.508, 3.237, 13.461], [6.554, 6.505, 9.844], [8.626, 7.174, 13.152], [6.15, 9.936, 8.302], [1.002, 10.329, 8.15], [7.251, 4.112, 11.858], [3.392, 6.002, 7.532], [3.493, 7.612, 7.809], [6.155, 3.757, 12.999], [0.441, 7.893, 5.856], [5.853, 1.203, 6.341], [0.282, 7.858, 7.498], [1.754, 5.787, 7.599], [6.083, 5.442, 6.798], [8.029, 7.121, 10.274], [2.978, 1.113, 11.877], [0.398, 6.431, 8.308], [9.341, 2.633, 6.28], [6.502, 5.243, 10.884], [3.576, 3.458, 10.861], [2.081, 8.043, 5.584], [0.166, 2.857, 7.182], [4.703, 9.292, 6.174], [2.865, 4.38, 9.753], [6.062, 10.117, 6.686], [10.09, 9.16, 5.275], [1.245, 3.104, 12.163], [6.029, 2.026, 8.802], [2.46, 6.623, 11.743], [9.2, 10.286, 6.05], [0.839, 9.495, 9.508], [1.476, 3.784, 9.247], [0.593, 8.327, 10.524], [9.614, 5.577, 7.712], [7.937, 0.558, 9.97], [2.794, 2.691, 12.093], [9.793, 2.427, 9.673], [6.267, 6.156, 8.241], [3.923, 6.343, 12.238], [4.55, 5.86, 6.331], [2.035, 8.149, 11.313], [10.116, 6.56, 5.344], [7.469, 5.895, 6.025], [5.995, 3.833, 6.802], [8.076, 2.392, 7.259], [6.397, 0.559, 9.454], [4.674, 8.972, 12.614], [9.087, 5.544, 6.136], [8.709, 1.81, 10.694], [3.85, 4.76, 8.502], [9.826, 8.623, 11.483], [1.364, 6.342, 12.956], [5.509, 7.701, 10.285], [8.396, 7.842, 11.699], [6.465, 2.39, 7.284], [7.534, 2.917, 10.833], [0.257, 6.888, 9.83], [1.684, 5.832, 14.479], [3.357, 0.391, 14.656], [7.737, 8.303, 20.496], [4.332, 1.189, 22.414], [7.824, 2.451, 23.993], [3.246, 6.074, 14.761], [0.485, 6.239, 20.269], [2.975, 10.06, 12.998], [6.07, 3.602, 24.422], [2.489, 5.583, 20.622], [4.665, 4.995, 13.46], [9.57, 5.036, 22.891], [9.579, 5.142, 20.834], [4.331, 6.439, 22.408], [9.576, 1.16, 24.367], [0.82, 1.194, 22.41], [4.326, 7.698, 23.99], [6.083, 6.34, 13.894], [8.059, 6.515, 19.193], [9.579, 8.852, 24.42], [7.827, 9.167, 22.607], [4.328, 9.166, 22.602], [6.178, 9.912, 20.785], [2.455, 1.071, 17.191], [4.324, 2.451, 23.993], [4.978, 0.993, 16.368], [4.578, 10.776, 19.999], [0.395, 5.989, 18.185], [3.637, 9.897, 16.572], [4.985, 4.463, 15.527], [0.821, 2.452, 23.992], [1.095, 9.659, 13.321], [0.82, 3.918, 22.6], [0.823, 7.702, 23.987], [2.496, 3.996, 16.956], [6.626, 6.568, 16.323], [0.414, 1.138, 17.146], [6.08, 1.161, 24.365], [4.323, 3.913, 22.598], [2.573, 6.409, 24.352], [9.576, 10.288, 22.894], [7.819, 6.444, 22.41], [2.572, 5.032, 22.888], [7.821, 3.917, 22.602], [0.815, 6.442, 22.407], [1.855, 9.071, 16.033], [3.052, 7.099, 17.569], [7.192, 2.58, 15.961], [0.753, 9.607, 20.175], [5.971, 7.273, 20.16], [2.574, 8.849, 24.418], [2.592, 10.28, 20.734], [6.745, 1.202, 17.243], [0.208, 1.301, 19.542], [6.074, 6.409, 24.366], [9.293, 10.258, 20.828], [6.074, 8.851, 24.424], [1.091, 7.863, 17.407], [6.079, 10.284, 22.896], [7.832, 1.194, 22.411], [4.556, 6.396, 16.381], [0.522, 4.523, 16.797], [6.072, 5.036, 22.892], [4.168, 9.484, 18.564], [9.571, 3.603, 24.42], [2.574, 1.16, 24.36], [7.825, 7.699, 23.994], [2.572, 3.6, 24.418], [4.669, 8.329, 15.657], [9.449, 2.926, 21.224], [0.826, 9.168, 22.596], [9.57, 6.41, 24.362], [2.577, 10.284, 22.893], [9.511, 8.34, 16.607], [-0.029, 2.943, 17.727], [5.51, 1.512, 18.86], [6.961, 9.651, 16.557], [1.705, 7.924, 19.574], [8.042, 9.124, 18.774], [6.337, 4.678, 20.603], [7.134, 8.857, 11.981], [9.321, 1.505, 12.148], [7.98, 1.918, 19.183], [3.398, 2.574, 15.782], [9.168, 1.571, 20.344], [0.495, 1.687, 15.24], [0.573, 9.711, 18.223], [6.646, 8.298, 14.578], [10.21, 8.53, 14.27], [6.693, 5.462, 19.128], [8.44, 9.513, 14.388], [7.244, 4.308, 18.013], [9.372, 4.399, 15.571], [9.846, 7.954, 20.541], [0.786, 6.635, 15.57], [3.806, 7.091, 19.86], [1.279, 4.297, 14.716], [5.036, 5.718, 18.366], [10.17, 2.886, 13.603], [7.334, 4.594, 15.299]]}, "run_times": ["melt and quench of 2 cells with the learned potential PET-MAD, 64 runs (171 atoms): 2,659 to 7,281 s each on 4 vCPUs (AMD EPYC, Intel Xeon).", "r²SCAN relaxation, 127 runs (171 atoms): 703 to 15,956 s each on 16 vCPUs (AMD EPYC, Intel Xeon).", "HSE06 single point, 4 runs (171 atoms): 905 to 3,491 s each on 16 vCPUs (AMD EPYC, Intel Xeon).", "r²SCAN relaxation, with no result as it passed its time limit: 21,604 s on 16 vCPUs (AMD EPYC)."]}